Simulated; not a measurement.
{"formula": "Pb2OClF", "space_group": "Cmme", "property": "electronic permittivity and Born charges", "method": {"name": "HSE06 perturbation theory, with the ions held, on the structure from r²SCAN", "program": "dft", "known_error": "In our tests of HSE06 on 19 crystals without moments, the electronic permittivity was typically 2% from the measured one, and at worst 35% too low."}, "notes": ["The indices and the reflectance, at normal incidence, hold well below the gap and above the vibrations, and the polarisability is by Clausius and Mossotti's relation. A single permittivity is a mean over directions, and the single index and the reflectance follow from the mean electronic permittivity. The principal indices are listed lowest first, and the birefringence is their spread.", "Tensors have x along a and y in the plane of a and b, and a Born tensor is that of the atom at its site's listed position, with a row for each direction of the field.", "The structure's stability wasn't tested in HSE06.", "The values leave out spin–orbit coupling.", "The remaining notes are on the crystal's structure and ground state.", "The gap in r²SCAN is typically 20 to 30% too narrow, by our tests.", "With spin–orbit coupling a gap in r²SCAN is usually too narrow, so it needn't be nearer the real one than the gap without."], "structure": {"cell": {"a": 5.757, "b": 12.635, "c": 5.784}, "sites": [["Pb", "8m", 0, 0.1025, 0.2204], ["O", "4a", 0.25, 0, 0], ["Cl", "4g", 0, 0.25, 0.7845], ["F", "4b", 0.25, 0, 0.5]], "relaxed_in": "r²SCAN", "starting_structure": "a measured one from the Crystallography Open Database"}, "values": {"electronic_permittivity": 4.25, "refractive_index": 2.06, "principal_refractive_indices": [2.011, 2.081, 2.093], "birefringence": 0.083, "reflectance_below_the_gap": 0.12, "electronic_polarisability_Å3_per_formula_unit": 13.1, "electronic_permittivity_tensor": [[4.38, 0, 0], [0, 4.33, 0], [0, 0, 4.04]], "born_charges_e": [{"site": "Pb", "mean": 3.11, "tensor": [[3.35, 0, 0], [0, 2.96, 0.25], [0, -0.05, 3.01]]}, {"site": "O", "mean": -2.66, "tensor": [[-3.29, 0, 0], [0, -2.7, 0], [0, 0, -1.99]]}, {"site": "Cl", "mean": -1.75, "tensor": [[-1.78, 0, 0], [0, -1.75, 0], [0, 0, -1.7]]}, {"site": "F", "mean": -1.81, "tensor": [[-1.62, 0, 0], [0, -1.46, 0], [0, 0, -2.34]]}]}, "ground_state": {"method": "r²SCAN", "program": "dft", "energy_above_hull_meV_per_atom": 0, "magnetic_order": "none"}, "run_times": {"this_property": ["HSE06 single point (10 atoms, 3×3×3 k-mesh): 12 s on 16 vCPUs (AMD EPYC).", "HSE06 DFPT permittivity and Born charges with their ground state (10 atoms, 3×3×3 k-mesh, further k-points of its own for the field's response): 52 s on 16 vCPUs (AMD EPYC).", "Together these used 17 vCPU-minutes."]}}